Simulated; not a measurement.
{"property": "binding of a point defect to a dislocation", "host": "AlAs", "host_structure": "zinc-blende", "dislocation": "90° Shockley partial", "burgers_vector": "1/6⟨112⟩, 2.32 Å long", "line": "⟨110⟩", "glide_plane": "{111}", "core": "Al core", "form": "glide set, with the double-period reconstruction", "defect": "Ga in place of As", "series": ["Substitutes for As, and its vacancy, at the 90° Shockley partial (Al core; double period) in AlAs, by defect", "Ga in place of As at the dislocations of AlAs, by dislocation"], "definition": "The defect's energy in the perfect crystal less that at its best place found at the core, each over the same cell without it, so that a positive value means attraction. The defect is defined by the atoms added and removed, and may take any shape. The main value has the Fermi level at the middle of each method's own gap, and on each side the charge that HSE06 makes stable there, among those found. The cores' own bands keep their filling.", "cell": "A periodic cell of 576 atoms, 16.1 Å long along the line, has two straight dislocations of opposite sign, joined by a ribbon of intrinsic stacking fault. Each lies 20 Å from the nearest other, and the cell was strained to cancel its mean stress, except along the line. The two cores are chemically unlike, and can carry opposite charges, which shifts each one's electrostatic potential. One dislocation takes the defect.", "method": "Plane-wave PAW DFT in our DFT code, at 0 K, with no vibrations or spin–orbit coupling. Every run has a cutoff of 330 eV (the middle of its fade, and below the program's default for many elements), with our DFT code's larger frozen core for As, and Gaussian smearing of 0.01 eV. r²SCAN relaxed the structures, at its own lattice. The values in HSE06 and a dielectric-dependent r²SCAN hybrid (12.1% exact exchange, which is 1/ε∞ in r²SCAN) are single points on those. Each supercell's energy follows our DFT code's search for lower electronic states, magnetic ones included. The reference is a perfect supercell of 576 atoms with the same length along the line. Forces are under 0.02 eV/Å, at the k-point (¼, ¼, ¼). Charged cells have Kumagai and Oba's correction, with r²SCAN's static permittivity (a mean of 10.3), and the two cells are aligned by the potential at the atoms farthest from the cores. A charge counts only where our own test finds its carriers bound to the defect, and not spread through the cell or along a core. A carrier that only a hybrid's own relaxation would trap is missed.", "search": "At the core the learned potential PET-MAD made 64 relaxations, from unlike sites and from random leaps. At each charge of the main search another learned potential relaxed 44 starts. DFT relaxed 26 structures: the lowest of those and some sites picked for their strain or bonding, and at other charges its own lowest and some with a bond opened. The perfect crystal was searched likewise, with 14 in DFT.", "known_errors": "This kind of calculation missed its small check against measurements. In Si, r²SCAN binds neutral O 44% and neutral B 90% more strongly than measured, and neutral Au 53% more weakly, though measurements average over sites. A weaker check of sites, mostly against images of nitride alloys, passed with 9 of 10: in eight cases in GaN, AlN and diamond (four from one experiment) r²SCAN puts the solute on the observed side of the core, as its size alone would, and in GaN it picks the dislocation that gathers more Al, but not the one that gathers more Mg. Binding energies in other hosts, and the charge levels, are unchecked. In 15 repeats, a cell with 1.8 times the atoms changed r²SCAN's binding by 0.025 eV (3%) on average, and by up to 0.08 eV (20%) for a charged dopant in GaAs. In 5, a longer line changed it by 0.016 eV (1%) on average. In 29 random cases, two searches from different seeds, one twice as wide and neither with exchanges of atoms, gave main values within 0.05 eV in 25. For a vacancy and an interstitial in SiC they differed by 0.6 and 0.7 eV (19 and 66%). In 6 cases the energy at some charge differed by over 0.1 eV, so the other charges and the levels are less sure. On 67 bindings in 14 semiconductors, r²SCAN in VASP differed by 0.024 eV (2%) on average, and at most by 0.18 eV (43%), for Cu in InP. That leaves out five in which VASP ended in another spin state, and those in which it gave no value. In 58 tests of r²SCAN, PBEsol and RPBE on small cells, these settings gave forces within 0.5% of those at 600 eV with the default cores.", "doubts": ["A charged defect's binding here includes the electrostatic potential of a charged line, which depends on the distance to the other core, and in a real crystal on its screening."], "charge": {"at_the_core": 1, "in_the_perfect_crystal": 0}, "binding_energy_eV": {"r²SCAN": 1.94, "HSE06": 2.04, "dielectric-dependent r²SCAN hybrid": 2.02}, "by_charge": {"+3": {"r²SCAN at the core": "5 Al at 2.38–2.80 Å, 1.0 μB, but not stable while the clean core is neutral, so the core itself may hold these carriers", "r²SCAN in the perfect crystal": "not calculated"}, "+2": {"r²SCAN at the core": "5 Al at 2.39–2.81 Å, 0.0 μB", "r²SCAN in the perfect crystal": "3 Al at 2.47–2.98 Å, 0.0 μB, and metastable, as freeing carriers to a band gains 0.33 eV"}, "+1": {"r²SCAN at the core": "5 Al at 2.42–2.83 Å, 1.0 μB", "r²SCAN in the perfect crystal": "4 Al at 2.61 Å, 3.0 μB", "binding_eV": {"r²SCAN": 2.4, "HSE06": 2.41}}, "0": {"r²SCAN at the core": "5 Al at 2.42–2.84 Å, 0.0 μB", "r²SCAN in the perfect crystal": "4 Al at 2.51–2.52 Å, 2.0 μB", "binding_eV": {"r²SCAN": 1.89, "HSE06": 1.98}}, "−1": {"r²SCAN at the core": "not calculated", "r²SCAN in the perfect crystal": "4 Al at 2.42–2.45 Å, 1.0 μB"}, "−2": {"r²SCAN at the core": "changes the other dislocation's bonds, probably by passing carriers to it", "r²SCAN in the perfect crystal": "4 Al at 2.37–2.38 Å, 0.0 μB"}}, "charge_levels": {"about": "Transitions between the charges that count, in eV above the perfect crystal's valence edge, so with no shallow, hydrogen-like ones. HSE06 has only the charges that r²SCAN makes stable, or nearly so, in or near its gap, at the core or in the crystal. The core's are given only within the window in which the clean core stays neutral, as judged by the clean array's bands and by opening a bond to trap two carriers. Here it's narrowed by a deeper trap, which separate runs found by relaxing a guest's charged form without the guest.", "r²SCAN": {"crystal's_gap": 1.81, "in_the_perfect_crystal": {"+1/0": 0.44, "0/−1": 0.85, "−1/−2": 1.32}, "window": [0.81, 1.29], "at_the_core": {"+1/0": 0.96}, "binding_eV_with_the_Fermi_level_at_the_window's_ends": [2.04, 1.45]}, "HSE06": {"crystal's_gap": 2.09, "in_the_perfect_crystal": {"+1/0": 0.68, "0/−1": 1.05, "−1/−2": 1.51}, "window": [0.97, 1.68], "at_the_core": {"+2/+1": 1.0, "+1/0": 1.11}, "binding_eV_with_the_Fermi_level_at_the_window's_ends": [2.15, 1.18]}}, "by_place": {"about": "r²SCAN's binding at each unlike place that it relaxed, with the charge 0 there and in the perfect crystal. It leaves out 1 where the defect didn't hold that charge or the other dislocation changed, which may be lower.", "columns": ["x from the core's middle (Å)", "y", "the clean site's volume (% over the crystal's)", "nearest atoms", "binding (eV)"], "rows": [[-0.2, -0.4, 2.1, "5 Al at 2.42–2.84 Å, with 0 μB, for 2 in the crystal", 1.89], [-0.1, -0.3, 1.4, "5 Al at 2.42–2.81 Å, with 0 μB, for 2 in the crystal", 1.83], [1.2, -3.0, 4.6, "4 Al + 1 As at 2.49–2.95 Å, with 0 μB, for 2 in the crystal", 0.96], [2.8, 3.0, -3.3, "4 Al at 2.37–2.53 Å, with 0 μB, for 2 in the crystal", 0.53], [-2.2, -3.6, 8.1, "4 Al at 2.50–2.73 Å, with 0 μB, for 2 in the crystal", 0.43], [-10.6, -10.3, 0.1, "4 Al at 2.42–2.45 Å, with 0 μB, for 2 in the crystal", "between the dislocations"]]}, "structures_in_r²SCAN": {"about": "Of the main states. Atoms are given in Å from the guest, with z along the line, and at the core y normal to {111}. The crystal's nearest neighbours are 2.46 Å apart. A Löwdin charge depends on its basis, and suits only a comparison of the two places.", "clean_core": {"period_ang": 8.03, "in_8.03_ang_of_line": {"rings_of_3_4_5_or_7_atoms": {"5": 4, "7": 8}, "atoms_without_their_four_usual_neighbours": {"Al bonded to 1 Al and 3 As": 4}}, "shortest_and_longest_bonds_ang": {"Al–As": [2.4, 2.6], "Al–Al": [2.57, 2.58]}, "least_and_greatest_bond_angle_deg": [92, 136]}, "at_the_core": {"ang_from_the_core's_middle": 0.4, "side": "level with its middle", "clean_site's_Voronoi_volume_percent_over_the_crystal's": 2.1, "clean_site's_neighbours": {"Al": 4}, "electron's_potential_energy_at_the_clean_site_over_the_far_atoms'_eV": 0.51, "nearest_atoms": "5 Al at 2.42–2.83 Å", "ang_off_its_site": 0.74, "host_atoms_that_moved_over_0.3_bonds": 1, "Lowdin_charge_e": -0.58, "moment_added_to_the_cell_muB": 1.0, "guest's_Hirshfeld_moment_muB": 0.01, "charge_correction_eV": 0.07, "atoms": ["Ga 0.00 0.00 0.00", "Al 0.07 1.07 2.16", "Al 0.06 -2.42 0.32", "Al -0.41 1.11 -2.15", "Al -2.58 0.94 0.50", "Al 2.65 0.92 0.38", "As 1.32 -3.25 -1.68", "As -0.03 3.48 -1.75", "As -2.33 -3.23 0.39", "As 0.67 0.05 -4.06", "As -3.90 0.04 -1.45", "As -0.05 3.48 2.37", "As 1.33 -3.27 2.30", "As 3.95 0.02 -1.57", "As 0.80 -0.02 4.21", "Al -1.09 4.27 0.31", "Al 0.23 -2.37 -3.72"]}, "in_the_perfect_crystal": {"nearest_atoms": "4 Al at 2.51–2.52 Å", "ang_off_its_site": 0.01, "host_atoms_that_moved_over_0.3_bonds": 0, "Lowdin_charge_e": -0.41, "moment_added_to_the_cell_muB": 2.0, "guest's_Hirshfeld_moment_muB": 0.62, "relaxation_volume_from_the_cell's_pressure_ang3": 5.6, "atoms": ["Ga 0.00 0.00 0.00", "Al 0.13 -2.51 -0.01", "Al -1.26 0.90 1.98", "Al -1.25 0.90 -1.99", "Al 2.41 0.73 -0.01", "As -2.26 -3.24 -0.01", "As -0.02 0.02 3.96", "As 2.31 3.23 -0.01", "As -0.01 0.02 -3.97", "As -3.54 0.01 2.01", "As -3.53 0.01 -2.02", "As 3.53 -0.02 2.03", "As 1.20 -3.32 2.04", "As -1.18 3.34 2.01", "As 1.20 -3.32 -2.05", "As 3.53 -0.02 -2.05", "As -1.18 3.35 -2.02"]}}, "run_times": ["r²SCAN relaxation of the host alone in the dipole's cell, with a search for lower electronic states, in our DFT code (576 atoms): 30 s on one H100.", "a search of a defect's sites and shapes, with the learned potential PET-MAD, 2 runs (576 atoms): 160 to 201 s each on 16 vCPUs (Intel Xeon).", "r²SCAN relaxation of the defect in the dipole's cell, with a search for lower electronic states, in our DFT code, 26 runs (576 atoms): 32 to 235 s each on one H100.", "relaxations with a learned potential, and not DFT, 10 runs (576 atoms): 3 to 13 s each on one shared H100.", "r²SCAN relaxation of the host after the guest has left, in the dipole's cell, with a search for lower electronic states, in our DFT code, 4 runs (576 atoms): 43 to 47 s each on one H100.", "HSE06 single point of the defect in the dipole's cell, with a search for lower electronic states, in our DFT code, 4 runs (576 atoms): 50 to 55 s each on one H100.", "HSE06 single point of the host alone in the dipole's cell, with a search for lower electronic states, in our DFT code (576 atoms): 49 s on one H100.", "r²SCAN relaxation of carriers that the clean core traps, in the dipole's cell, with a search for lower electronic states, in our DFT code, 2 runs (576 atoms): 29 to 52 s each on one H100.", "HSE06 single point of carriers that the clean core traps, in the dipole's cell, with a search for lower electronic states, in our DFT code (576 atoms): 49 s on one H100.", "dielectric-dependent r²SCAN hybrid single point of the defect in the dipole's cell, with a search for lower electronic states, in our DFT code (576 atoms): 70 s on one H100.", "dielectric-dependent r²SCAN hybrid single point of the host alone in the dipole's cell, with a search for lower electronic states, in our DFT code (576 atoms): 77 s on one H100.", "r²SCAN relaxation of the host alone in the perfect supercell, with a search for lower electronic states, in our DFT code (576 atoms): 24 s on one H100.", "r²SCAN relaxation of the defect in the perfect supercell, with a search for lower electronic states, in our DFT code, 14 runs (576 atoms): 33 to 283 s each on one H100.", "HSE06 single point of the defect in the perfect supercell, with a search for lower electronic states, in our DFT code, 4 runs (576 atoms): 50 to 66 s each on one H100.", "HSE06 single point of the host alone in the perfect supercell, with a search for lower electronic states, in our DFT code (576 atoms): 50 s on one H100.", "dielectric-dependent r²SCAN hybrid single point of the defect in the perfect supercell, with a search for lower electronic states, in our DFT code (576 atoms): 78 s on one H100.", "dielectric-dependent r²SCAN hybrid single point of the host alone in the perfect supercell, with a search for lower electronic states, in our DFT code (576 atoms): 72 s on one H100."]}